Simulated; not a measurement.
{"material": "amorphous La₀.₆Al₀.₄O₁.₅ on InGaSb₂", "family": "amorphous insulators on silicon, germanium and other cubic channels", "design": {"channel": "InGaSb2", "host": "La", "guest": "Al", "share": 0.4, "nitrogen": 0}, "what": "one periodic stack of amorphous La₀.₆Al₀.₄O₁.₅ and InGaSb₂(001), with two interfaces", "formula": "Al26Ga24In24La40O111Sb40", "method": "A stack is periodic, with two abrupt interfaces on InGaSb₂(001), and has no native oxide, interlayer, hydrogen or fixed charge. Both of the channel's faces end in Ga and In. The insulator has just enough extra anions to take the electrons of the faces' cut bonds. The channel is an unstrained, ordered cell of eight atoms, and not a random alloy. The insulator was melted and quenched between the faces by the learned potential PET-MAD, with every mass set to 25 u, under restraints that keep the channel whole, its back bonds free of anions, the anions apart and the film unpolarised. Then r²SCAN relaxed it for up to about eight steps at one k-point, with the channel's inner planes held, and lined up the two sides by the potentials at their atoms. The insulator's edges are medians over 6 cells of the glass alone, which PET-MAD quenched and r²SCAN relaxed. They are from PBE0 with 1/ε∞ of exact exchange, in one snapshot of PET-MAD's zero-point and 300 K vibrations. The channel's edges are HSE06's at r²SCAN's lattice, with the valence edge raised as spin–orbit coupling raises r²SCAN's. The code is our DFT code, but for the channel's lattice and spin–orbit shift and the glass's ε∞, which are VASP's.", "check_against_measurements": {"summary": "This method failed its check, against internal photoemission from one group on 12 channels and photoemission from seven groups on silicon. Between channels, a change in the insulator's conduction edge over the channel's valence edge was 0.68 eV off (root mean square), where 0.5 was allowed and predicting no change gives 0.70. A change of insulator was 0.69 eV off for electrons, against 0.64, and 0.87 for holes, against 0.92. Without silica, both were about twice as far off as predicting no change. Against internal photoemission, the conduction edges of insulators other than silica lay 0.5 eV too low on silicon, on average, and 0.5 eV too high on germanium. Barriers for holes were 0.7 eV too high on average, and Al₂O₃'s and HfO₂'s on silicon 0.9 to 2.3 eV too high. Nine of the alloy channels weren't compared, SiGe among them. The channel's gap, which the barrier for electrons subtracts, is unchecked, as are the density, the permittivity and the bonds.", "properties": {}}, "caveats": ["The potential feels no long-range field, and it sets where the ions near the interface end up, and so the interface's dipole. Melting eight pairs again in r²SCAN moved their mean barriers by up to 0.7 eV, and the standard errors leave that out.", "A stack has a gap if r²SCAN gives it over 0.3 eV at its one k-point. The others are averaged in, and the mean is unsound if they are the majority.", "By our own rule, a cell is partly crystallised if its cations' strongest Bragg peak is over half a perfect crystal's. Glassy ones have 0.15 to 0.4 of it, and some lie between.", "The hybrid's gaps of these glasses can miss those of real films by about 2 eV either way. Silica's is 9.9 eV against a measured 8.9 (Afanas'ev and Stesmans, 2000)."], "caution": "Some of these results are doubtful; see the notes after them.", "this_stack": {"electron_barrier_ev": 3.106, "hole_barrier_ev": 2.741, "r2scan_gap_at_one_k_point_ev": 0.989}, "mean_of_all_stacks": {"electron_barrier_ev": 2.95, "hole_barrier_ev": 2.897, "percent_with_a_gap": 100.0}, "partly_crystallised": false, "strongest_bragg_peak_of_the_cations": 0.185, "mean_atom_of_the_channel_faces": {"bonds_to_insulator_anions": 2.125, "bonds_to_insulator_cations": 0.125, "bonds_along_the_face": 0.0, "share_with_under_four_bonds": 0.0}, "largest_force_left_ev_angstrom": 0.215, "quench_ps": 13.8, "structure_from_learned_potential": {"lattice_angstrom": [[12.697, 0.0, 0.0], [0.0, 12.697, 0.0], [0.0, 0.0, 33.468]], "sites_fractional": [["Ga", 0.0031, 0.0113, 0.4736], ["In", 0.2171, 0.1827, 0.4791], ["Ga", 0.0097, 0.4987, 0.4571], ["In", 0.1879, 0.713, 0.4679], ["Ga", 0.509, 0.9876, 0.478], ["In", 0.7933, 0.318, 0.4728], ["Ga", 0.5286, 0.5431, 0.4755], ["In", 0.738, 0.7359, 0.473], ["Sb", 0.1274, 0.349, 0.4242], ["Sb", 0.3898, 0.1179, 0.4315], ["Sb", 0.1004, 0.8756, 0.423], ["Sb", 0.3772, 0.6347, 0.4292], ["Sb", 0.6189, 0.3919, 0.4278], ["Sb", 0.8797, 0.1391, 0.4315], ["Sb", 0.6201, 0.8746, 0.4264], ["Sb", 0.8817, 0.6315, 0.422], ["Ga", 0.9964, 0.2442, 0.3778], ["In", 0.2517, 0.9979, 0.3808], ["Ga", 0.9975, 0.7514, 0.3754], ["In", 0.2528, 0.4983, 0.3799], ["Ga", 0.5014, 0.2538, 0.3812], ["In", 0.7537, 0.0055, 0.3807], ["Ga", 0.4994, 0.7521, 0.3792], ["In", 0.7505, 0.5017, 0.377], ["Sb", 0.1164, 0.125, 0.332], ["Sb", 0.3836, 0.375, 0.332], ["Sb", 0.1164, 0.625, 0.332], ["Sb", 0.3836, 0.875, 0.332], ["Sb", 0.6164, 0.125, 0.332], ["Sb", 0.8836, 0.375, 0.332], ["Sb", 0.6164, 0.625, 0.332], ["Sb", 0.8836, 0.875, 0.332], ["Ga", 0.0, 0.0, 0.2845], ["In", 0.25, 0.25, 0.2845], ["Ga", 0.0, 0.5, 0.2845], ["In", 0.25, 0.75, 0.2845], ["Ga", 0.5, 0.0, 0.2845], ["In", 0.75, 0.25, 0.2845], ["Ga", 0.5, 0.5, 0.2845], ["In", 0.75, 0.75, 0.2845], ["Sb", 0.1164, 0.375, 0.2371], ["Sb", 0.3836, 0.125, 0.2371], ["Sb", 0.1164, 0.875, 0.2371], ["Sb", 0.3836, 0.625, 0.2371], ["Sb", 0.6164, 0.375, 0.2371], ["Sb", 0.8836, 0.125, 0.2371], ["Sb", 0.6164, 0.875, 0.2371], ["Sb", 0.8836, 0.625, 0.2371], ["Ga", 0.0, 0.25, 0.1897], ["In", 0.25, 0.0, 0.1897], ["Ga", 0.0, 0.75, 0.1897], ["In", 0.25, 0.5, 0.1897], ["Ga", 0.5, 0.25, 0.1897], ["In", 0.75, 0.0, 0.1897], ["Ga", 0.5, 0.75, 0.1897], ["In", 0.75, 0.5, 0.1897], ["Sb", 0.1164, 0.125, 0.1423], ["Sb", 0.3836, 0.375, 0.1423], ["Sb", 0.1164, 0.625, 0.1423], ["Sb", 0.3836, 0.875, 0.1423], ["Sb", 0.6164, 0.125, 0.1423], ["Sb", 0.8836, 0.375, 0.1423], ["Sb", 0.6164, 0.625, 0.1423], ["Sb", 0.8836, 0.875, 0.1423], ["Ga", 0.9982, 0.0041, 0.0936], ["In", 0.2473, 0.2495, 0.0941], ["Ga", 0.0044, 0.4959, 0.0967], ["In", 0.2592, 0.7424, 0.0947], ["Ga", 0.5075, 0.9951, 0.094], ["In", 0.7622, 0.233, 0.0919], ["Ga", 0.4985, 0.4995, 0.0953], ["In", 0.7416, 0.7537, 0.0941], ["Sb", 0.107, 0.3735, 0.0435], ["Sb", 0.3949, 0.1325, 0.0492], ["Sb", 0.1311, 0.8801, 0.049], ["Sb", 0.4075, 0.6374, 0.0467], ["Sb", 0.6154, 0.3676, 0.0488], ["Sb", 0.9073, 0.1296, 0.0402], ["Sb", 0.6127, 0.8737, 0.0394], ["Sb", 0.8893, 0.6269, 0.0541], ["Ga", 0.9913, 0.3461, 0.977], ["In", 0.2669, 0.0099, 0.0018], ["Ga", 0.9985, 0.7564, 0.0094], ["In", 0.2677, 0.4968, 0.0112], ["Ga", 0.4789, 0.2731, 0.9978], ["In", 0.7988, 0.9585, 0.0054], ["Ga", 0.5073, 0.8248, 0.971], ["In", 0.7719, 0.4844, 0.0114], ["O", 0.8883, 0.8598, 0.7186], ["O", 0.0342, 0.9189, 0.7676], ["O", 0.7602, 0.7552, 0.6239], ["O", 0.7273, 0.6916, 0.7209], ["La", 0.4563, 0.4517, 0.7746], ["O", 0.1641, 0.021, 0.8248], ["O", 0.4331, 0.0773, 0.5712], ["O", 0.0546, 0.5365, 0.7189], ["La", 0.5228, 0.9736, 0.6816], ["Al", 0.3354, 0.017, 0.5999], ["Al", 0.9674, 0.2153, 0.5962], ["O", 0.4547, 0.1472, 0.6985], ["La", 0.2723, 0.5401, 0.8633], ["O", 0.3051, 0.1814, 0.8727], ["Al", 0.6968, 0.8956, 0.921], ["O", 0.0371, 0.1113, 0.7542], ["O", 0.6789, 0.4626, 0.7591], ["La", 0.9925, 0.2393, 0.7036], ["O", 0.9129, 0.4782, 0.6628], ["Al", 0.8237, 0.3852, 0.6439], ["La", 0.122, 0.9223, 0.5562], ["O", 0.7855, 0.5287, 0.8321], ["Al", 0.0309, 0.5516, 0.6673], ["La", 0.7363, 0.7141, 0.8356], ["O", 0.7399, 0.9446, 0.6593], ["La", 0.2793, 0.4549, 0.5021], ["Al", 0.3537, 0.93, 0.7509], ["O", 0.1605, 0.7072, 0.592], ["O", 0.83, 0.6471, 0.8996], ["La", 0.7812, 0.626, 0.582], ["O", 0.2731, 0.2838, 0.5234], ["La", 0.1752, 0.819, 0.8455], ["La", 0.2732, 0.1848, 0.707], ["O", 0.9517, 0.9324, 0.5151], ["La", 0.9146, 0.2553, 0.8171], ["Al", 0.5376, 0.9752, 0.5589], ["Al", 0.1305, 0.0189, 0.7741], ["Al", 0.765, 0.8162, 0.7394], ["O", 0.6001, 0.6207, 0.5802], ["Al", 0.1357, 0.4542, 0.7508], ["O", 0.0905, 0.4372, 0.7999], ["O", 0.9733, 0.9915, 0.8952], ["La", 0.2565, 0.7581, 0.9485], ["O", 0.0958, 0.6137, 0.8887], ["La", 0.0448, 0.7341, 0.7453], ["Al", 0.2174, 0.587, 0.6041], ["O", 0.4179, 0.7003, 0.5448], ["O", 0.4625, 0.014, 0.7611], ["Al", 0.8681, 0.8665, 0.5489], ["O", 0.3853, 0.388, 0.985], ["O", 0.353, 0.2016, 0.7746], ["O", 0.3349, 0.4048, 0.8217], ["O", 0.6893, 0.1307, 0.6888], ["O", 0.893, 0.2622, 0.6385], ["O", 0.0617, 0.2171, 0.8603], ["O", 0.7965, 0.9369, 0.5843], ["O", 0.5868, 0.0562, 0.5174], ["La", 0.3681, 0.0504, 0.827], ["O", 0.6099, 0.428, 0.9027], ["La", 0.2707, 0.8166, 0.6554], ["La", 0.5093, 0.5248, 0.9575], ["La", 0.5797, 0.6572, 0.6796], ["O", 0.1828, 0.3766, 0.8856], ["Al", 0.5296, 0.5148, 0.8692], ["La", 0.5238, 0.2308, 0.5414], ["O", 0.9664, 0.5916, 0.5755], ["O", 0.0215, 0.2454, 0.9373], ["O", 0.3521, 0.9909, 0.6501], ["La", 0.4664, 0.7734, 0.8711], ["O", 0.6585, 0.2421, 0.5939], ["O", 0.4475, 0.6, 0.8345], ["Al", 0.3505, 0.8192, 0.5387], ["O", 0.1183, 0.5643, 0.4874], ["O", 0.6002, 0.9994, 0.6071], ["La", 0.2139, 0.2842, 0.819], ["La", 0.9842, 0.5674, 0.8359], ["O", 0.8023, 0.7566, 0.5285], ["O", 0.5555, 0.8974, 0.9231], ["O", 0.7405, 0.3104, 0.8148], ["O", 0.3249, 0.8599, 0.7953], ["Al", 0.096, 0.5683, 0.9384], ["O", 0.1205, 0.065, 0.5002], ["O", 0.2046, 0.7243, 0.7094], ["O", 0.4505, 0.5979, 0.7226], ["O", 0.9918, 0.0814, 0.6025], ["O", 0.9159, 0.6349, 0.7751], ["O", 0.4525, 0.7051, 0.9475], ["O", 0.6979, 0.5555, 0.9612], ["O", 0.7492, 0.0042, 0.9465], ["La", 0.4405, 0.0458, 0.9249], ["Al", 0.755, 0.3129, 0.5669], ["O", 0.228, 0.8114, 0.5144], ["La", 0.1454, 0.0603, 0.8972], ["La", 0.2557, 0.2783, 0.5975], ["La", 0.9545, 0.7994, 0.9161], ["O", 0.4435, 0.9089, 0.5178], ["Al", 0.027, 0.6961, 0.6], ["O", 0.1315, 0.164, 0.6626], ["Al", 0.0505, 0.3335, 0.8952], ["La", 0.7943, 0.4358, 0.9092], ["O", 0.4567, 0.4653, 0.5131], ["O", 0.9446, 0.3907, 0.867], ["O", 0.5925, 0.1644, 0.7817], ["Al", 0.6675, 0.8662, 0.6151], ["La", 0.8633, 0.128, 0.9179], ["O", 0.6909, 0.3252, 0.5212], ["La", 0.6102, 0.2513, 0.8636], ["O", 0.0295, 0.4482, 0.9386], ["O", 0.2406, 0.0096, 0.7426], ["La", 0.3092, 0.3007, 0.927], ["O", 0.5006, 0.483, 0.652], ["O", 0.2939, 0.7186, 0.8822], ["O", 0.9836, 0.7865, 0.8466], ["O", 0.6077, 0.6357, 0.8898], ["O", 0.0754, 0.2968, 0.5864], ["Al", 0.7604, 0.0194, 0.7071], ["O", 0.2305, 0.557, 0.9529], ["O", 0.9076, 0.0483, 0.6885], ["O", 0.6709, 0.9216, 0.7304], ["O", 0.5719, 0.4305, 0.8288], ["O", 0.5979, 0.8405, 0.5638], ["Al", 0.1105, 0.0604, 0.6301], ["O", 0.1408, 0.8632, 0.9142], ["O", 0.7543, 0.2598, 0.9005], ["O", 0.5808, 0.8222, 0.8227], ["O", 0.261, 0.1065, 0.9505], ["O", 0.3329, 0.6226, 0.6297], ["O", 0.3747, 0.902, 0.9718], ["O", 0.267, 0.5042, 0.7479], ["La", 0.9945, 0.4306, 0.5544], ["La", 0.3206, 0.4955, 0.6821], ["La", 0.7032, 0.271, 0.7413], ["O", 0.2504, 0.4886, 0.5683], ["O", 0.1114, 0.923, 0.6365], ["O", 0.8332, 0.1109, 0.846], ["O", 0.159, 0.6825, 0.7974], ["Al", 0.555, 0.7174, 0.5461], ["O", 0.5145, 0.3149, 0.7326], ["Al", 0.7011, 0.4416, 0.81], ["La", 0.5325, 0.3023, 0.6583], ["La", 0.7585, 0.0968, 0.6197], ["O", 0.8205, 0.0499, 0.7573], ["O", 0.147, 0.3245, 0.7295], ["La", 0.834, 0.5254, 0.732], ["O", 0.9146, 0.8532, 0.9835], ["O", 0.5309, 0.0783, 0.861], ["O", 0.3294, 0.3189, 0.6602], ["O", 0.0565, 0.6846, 0.9651], ["O", 0.9713, 0.8117, 0.58], ["O", 0.1414, 0.5149, 0.6389], ["O", 0.7655, 0.8752, 0.8756], ["La", 0.6386, 0.9833, 0.8001], ["O", 0.9973, 0.6847, 0.652], ["O", 0.2126, 0.0825, 0.5925], ["La", 0.9086, 0.8732, 0.6474], ["O", 0.9164, 0.4242, 0.491], ["O", 0.8832, 0.3325, 0.7464], ["O", 0.715, 0.3739, 0.6749], ["La", 0.9049, 0.95, 0.8307], ["O", 0.3068, 0.889, 0.5813], ["O", 0.3418, 0.9433, 0.8804], ["O", 0.4151, 0.4782, 0.9013], ["O", 0.8488, 0.3727, 0.9757], ["La", 0.3242, 0.6927, 0.7603], ["Al", 0.7128, 0.6607, 0.9275], ["La", 0.4527, 0.5184, 0.5866], ["O", 0.4426, 0.3264, 0.5886], ["O", 0.4809, 0.2256, 0.9451], ["Al", 0.4783, 0.1734, 0.7514], ["O", 0.604, 0.6563, 0.4989], ["O", 0.5609, 0.812, 0.648], ["O", 0.3912, 0.844, 0.7128], ["O", 0.7842, 0.8408, 0.7908], ["Al", 0.9424, 0.9988, 0.7377], ["O", 0.7093, 0.7817, 0.9498], ["O", 0.8772, 0.2504, 0.5581], ["O", 0.8009, 0.4269, 0.5924]]}, "structure_after_r2scan": {"lattice_angstrom": [[12.697, 0.0, 0.0], [0.0, 12.697, 0.0], [0.0, 0.0, 33.468]], "sites_fractional": [["Ga", 0.0077, 0.013, 0.4753], ["In", 0.2212, 0.1852, 0.4807], ["Ga", 0.0111, 0.4963, 0.4589], ["In", 0.189, 0.7106, 0.47], ["Ga", 0.5126, 0.9918, 0.4785], ["In", 0.7929, 0.3172, 0.4743], ["Ga", 0.5313, 0.5426, 0.4764], ["In", 0.7408, 0.7371, 0.4734], ["Sb", 0.1271, 0.3483, 0.4246], ["Sb", 0.3908, 0.119, 0.4318], ["Sb", 0.1011, 0.8731, 0.4244], ["Sb", 0.3782, 0.6352, 0.4299], ["Sb", 0.6207, 0.392, 0.4282], ["Sb", 0.8817, 0.1396, 0.4329], ["Sb", 0.6208, 0.8746, 0.427], ["Sb", 0.8849, 0.6304, 0.4232], ["Ga", 0.9953, 0.2434, 0.3779], ["In", 0.2518, 0.997, 0.3816], ["Ga", 0.9979, 0.7516, 0.3756], ["In", 0.2541, 0.4985, 0.3805], ["Ga", 0.5018, 0.2541, 0.3814], ["In", 0.755, 0.0064, 0.3814], ["Ga", 0.4996, 0.7522, 0.3792], ["In", 0.7517, 0.5026, 0.3772], ["Sb", 0.1164, 0.125, 0.332], ["Sb", 0.3836, 0.375, 0.332], ["Sb", 0.1164, 0.625, 0.332], ["Sb", 0.3836, 0.875, 0.332], ["Sb", 0.6164, 0.125, 0.332], ["Sb", 0.8836, 0.375, 0.332], ["Sb", 0.6164, 0.625, 0.332], ["Sb", 0.8836, 0.875, 0.332], ["Ga", 0.0, 0.0, 0.2845], ["In", 0.25, 0.25, 0.2845], ["Ga", 0.0, 0.5, 0.2845], ["In", 0.25, 0.75, 0.2845], ["Ga", 0.5, 0.0, 0.2845], ["In", 0.75, 0.25, 0.2845], ["Ga", 0.5, 0.5, 0.2845], ["In", 0.75, 0.75, 0.2845], ["Sb", 0.1164, 0.375, 0.2371], ["Sb", 0.3836, 0.125, 0.2371], ["Sb", 0.1164, 0.875, 0.2371], ["Sb", 0.3836, 0.625, 0.2371], ["Sb", 0.6164, 0.375, 0.2371], ["Sb", 0.8836, 0.125, 0.2371], ["Sb", 0.6164, 0.875, 0.2371], ["Sb", 0.8836, 0.625, 0.2371], ["Ga", 0.0, 0.25, 0.1897], ["In", 0.25, 0.0, 0.1897], ["Ga", 0.0, 0.75, 0.1897], ["In", 0.25, 0.5, 0.1897], ["Ga", 0.5, 0.25, 0.1897], ["In", 0.75, 0.0, 0.1897], ["Ga", 0.5, 0.75, 0.1897], ["In", 0.75, 0.5, 0.1897], ["Sb", 0.1164, 0.125, 0.1423], ["Sb", 0.3836, 0.375, 0.1423], ["Sb", 0.1164, 0.625, 0.1423], ["Sb", 0.3836, 0.875, 0.1423], ["Sb", 0.6164, 0.125, 0.1423], ["Sb", 0.8836, 0.375, 0.1423], ["Sb", 0.6164, 0.625, 0.1423], ["Sb", 0.8836, 0.875, 0.1423], ["Ga", 0.9967, 0.0052, 0.0939], ["In", 0.2432, 0.2534, 0.0941], ["Ga", 0.0031, 0.4973, 0.0965], ["In", 0.2564, 0.7445, 0.095], ["Ga", 0.5044, 0.0005, 0.0939], ["In", 0.7573, 0.2372, 0.0915], ["Ga", 0.4975, 0.4999, 0.0953], ["In", 0.7398, 0.7554, 0.0943], ["Sb", 0.1027, 0.3738, 0.0437], ["Sb", 0.3896, 0.1369, 0.05], ["Sb", 0.1239, 0.8775, 0.0502], ["Sb", 0.4038, 0.6371, 0.0486], ["Sb", 0.6087, 0.3678, 0.0481], ["Sb", 0.9042, 0.1322, 0.0417], ["Sb", 0.6094, 0.8764, 0.0418], ["Sb", 0.8838, 0.6253, 0.0542], ["Ga", 0.9831, 0.3463, 0.9769], ["In", 0.2631, 0.0043, 0.0058], ["Ga", 0.9909, 0.7563, 0.0097], ["In", 0.2653, 0.4958, 0.0116], ["Ga", 0.4652, 0.2796, 0.9969], ["In", 0.7943, 0.9615, 0.0075], ["Ga", 0.5062, 0.8333, 0.9721], ["In", 0.7635, 0.4866, 0.0108], ["O", 0.897, 0.8609, 0.7202], ["O", 0.0461, 0.9191, 0.7682], ["O", 0.7655, 0.7515, 0.6242], ["O", 0.735, 0.6946, 0.7222], ["La", 0.4537, 0.4401, 0.7757], ["O", 0.1658, 0.0345, 0.8251], ["O", 0.4389, 0.0789, 0.5718], ["O", 0.0741, 0.5332, 0.7183], ["La", 0.5313, 0.9779, 0.6803], ["Al", 0.3408, 0.0187, 0.5998], ["Al", 0.9708, 0.2143, 0.5965], ["O", 0.4595, 0.1532, 0.698], ["La", 0.2565, 0.556, 0.8529], ["O", 0.3008, 0.1812, 0.8749], ["Al", 0.691, 0.9015, 0.923], ["O", 0.0381, 0.1126, 0.7553], ["O", 0.6903, 0.4683, 0.7567], ["La", 0.9986, 0.2404, 0.7048], ["O", 0.9235, 0.4775, 0.664], ["Al", 0.8328, 0.387, 0.644], ["La", 0.1264, 0.9239, 0.5575], ["O", 0.7858, 0.5431, 0.8312], ["Al", 0.0414, 0.551, 0.6673], ["La", 0.7285, 0.7249, 0.8374], ["O", 0.747, 0.9464, 0.66], ["La", 0.2837, 0.4527, 0.5021], ["Al", 0.3611, 0.942, 0.7505], ["O", 0.1641, 0.7108, 0.5921], ["O", 0.8261, 0.6547, 0.9011], ["La", 0.7833, 0.6271, 0.5801], ["O", 0.2822, 0.2836, 0.5247], ["La", 0.1763, 0.8351, 0.8448], ["La", 0.2804, 0.197, 0.7086], ["O", 0.957, 0.9365, 0.5173], ["La", 0.9122, 0.2602, 0.8178], ["Al", 0.543, 0.9776, 0.559], ["Al", 0.1352, 0.0254, 0.7743], ["Al", 0.7719, 0.8195, 0.7399], ["O", 0.6024, 0.6246, 0.5812], ["Al", 0.1446, 0.4566, 0.7544], ["O", 0.1074, 0.4541, 0.8054], ["O", 0.968, 0.9999, 0.8942], ["La", 0.2517, 0.7632, 0.9467], ["O", 0.0946, 0.6162, 0.8902], ["La", 0.0653, 0.7316, 0.7442], ["Al", 0.2218, 0.5904, 0.6028], ["O", 0.422, 0.703, 0.5441], ["O", 0.4691, 0.0269, 0.7614], ["Al", 0.8732, 0.868, 0.5498], ["O", 0.3811, 0.3967, 0.9822], ["O", 0.3652, 0.2194, 0.7749], ["O", 0.3532, 0.3887, 0.836], ["O", 0.6967, 0.1332, 0.6896], ["O", 0.9002, 0.2632, 0.6397], ["O", 0.0601, 0.2291, 0.8602], ["O", 0.7996, 0.9344, 0.5857], ["O", 0.5913, 0.0597, 0.5178], ["La", 0.3687, 0.059, 0.8267], ["O", 0.5835, 0.4303, 0.9023], ["La", 0.2807, 0.8175, 0.6553], ["La", 0.5022, 0.5405, 0.9561], ["La", 0.5905, 0.6575, 0.679], ["O", 0.1794, 0.3862, 0.8872], ["Al", 0.5193, 0.5287, 0.8668], ["La", 0.5227, 0.2351, 0.542], ["O", 0.97, 0.5935, 0.5789], ["O", 0.0089, 0.2472, 0.9365], ["O", 0.3603, 0.9901, 0.6498], ["La", 0.4605, 0.7854, 0.872], ["O", 0.6586, 0.2465, 0.5959], ["O", 0.4398, 0.6107, 0.8282], ["Al", 0.3545, 0.8218, 0.5381], ["O", 0.1182, 0.5617, 0.4904], ["O", 0.6057, 0.0004, 0.6075], ["La", 0.2107, 0.289, 0.8199], ["La", 0.9762, 0.5789, 0.8381], ["O", 0.8087, 0.7592, 0.5282], ["O", 0.5504, 0.9103, 0.9254], ["O", 0.7436, 0.3254, 0.8157], ["O", 0.3319, 0.8737, 0.7954], ["Al", 0.0934, 0.5718, 0.9398], ["O", 0.1243, 0.068, 0.5016], ["O", 0.2274, 0.7114, 0.709], ["O", 0.46, 0.5996, 0.724], ["O", 0.9985, 0.0814, 0.6046], ["O", 0.9365, 0.633, 0.7728], ["O", 0.4494, 0.7162, 0.9484], ["O", 0.6924, 0.5594, 0.9606], ["O", 0.7473, 0.0068, 0.9495], ["La", 0.4261, 0.0541, 0.926], ["Al", 0.7565, 0.313, 0.5679], ["O", 0.2308, 0.813, 0.5148], ["La", 0.1398, 0.0774, 0.8995], ["La", 0.2565, 0.2851, 0.6001], ["La", 0.9534, 0.8087, 0.9162], ["O", 0.4483, 0.9118, 0.5182], ["Al", 0.0316, 0.699, 0.6019], ["O", 0.1395, 0.1707, 0.6633], ["Al", 0.0474, 0.3432, 0.8967], ["La", 0.7795, 0.4389, 0.9077], ["O", 0.4619, 0.4626, 0.5141], ["O", 0.9385, 0.3993, 0.8691], ["O", 0.5996, 0.1752, 0.7831], ["Al", 0.6757, 0.8667, 0.6146], ["La", 0.8518, 0.131, 0.9162], ["O", 0.6921, 0.3284, 0.5227], ["La", 0.6087, 0.2531, 0.8579], ["O", 0.0305, 0.4496, 0.9413], ["O", 0.2486, 0.0235, 0.7443], ["La", 0.3437, 0.3379, 0.9101], ["O", 0.5042, 0.4901, 0.6523], ["O", 0.2887, 0.7256, 0.8806], ["O", 0.9811, 0.7906, 0.8471], ["O", 0.6035, 0.642, 0.8895], ["O", 0.0759, 0.2982, 0.5853], ["Al", 0.7685, 0.022, 0.7074], ["O", 0.2243, 0.5715, 0.9584], ["O", 0.9144, 0.0495, 0.6894], ["O", 0.6776, 0.9247, 0.7308], ["O", 0.5766, 0.4509, 0.8272], ["O", 0.6031, 0.8424, 0.5638], ["Al", 0.1179, 0.0637, 0.6319], ["O", 0.1353, 0.8688, 0.9137], ["O", 0.7423, 0.2659, 0.9015], ["O", 0.5778, 0.8345, 0.8244], ["O", 0.2482, 0.0872, 0.9538], ["O", 0.3367, 0.6277, 0.6285], ["O", 0.3728, 0.9033, 0.9761], ["O", 0.2796, 0.4986, 0.7548], ["La", 0.998, 0.4353, 0.5548], ["La", 0.3229, 0.5143, 0.6846], ["La", 0.7118, 0.2784, 0.7397], ["O", 0.2557, 0.4914, 0.5675], ["O", 0.1192, 0.9265, 0.6399], ["O", 0.8195, 0.1145, 0.8449], ["O", 0.1777, 0.6899, 0.7994], ["Al", 0.5587, 0.7199, 0.5461], ["O", 0.526, 0.3178, 0.7318], ["Al", 0.7042, 0.4553, 0.8078], ["La", 0.5359, 0.3099, 0.6578], ["La", 0.7622, 0.0998, 0.6195], ["O", 0.8277, 0.0474, 0.7583], ["O", 0.1504, 0.321, 0.7394], ["La", 0.8429, 0.5319, 0.7304], ["O", 0.9071, 0.8556, 0.9858], ["O", 0.5267, 0.0888, 0.861], ["O", 0.3281, 0.3336, 0.6631], ["O", 0.0471, 0.6881, 0.9655], ["O", 0.9761, 0.8142, 0.5815], ["O", 0.1485, 0.5152, 0.6374], ["O", 0.7638, 0.8802, 0.8787], ["La", 0.6431, 0.9913, 0.7991], ["O", 0.009, 0.6863, 0.6548], ["O", 0.2185, 0.0855, 0.5941], ["La", 0.9158, 0.8763, 0.6487], ["O", 0.9148, 0.4241, 0.4927], ["O", 0.893, 0.3335, 0.7486], ["O", 0.7242, 0.3798, 0.6752], ["La", 0.9049, 0.9546, 0.8296], ["O", 0.3118, 0.8911, 0.581], ["O", 0.3416, 0.9443, 0.8796], ["O", 0.4037, 0.5204, 0.8995], ["O", 0.8421, 0.3778, 0.9757], ["La", 0.3502, 0.7029, 0.764], ["Al", 0.7085, 0.6675, 0.928], ["La", 0.4556, 0.5219, 0.5867], ["O", 0.4435, 0.3278, 0.5907], ["O", 0.4748, 0.226, 0.9464], ["Al", 0.4873, 0.179, 0.7508], ["O", 0.6098, 0.6545, 0.5001], ["O", 0.5692, 0.8137, 0.6483], ["O", 0.3994, 0.8527, 0.7141], ["O", 0.7856, 0.8431, 0.7917], ["Al", 0.9501, 0.9977, 0.738], ["O", 0.6931, 0.7856, 0.952], ["O", 0.8722, 0.2392, 0.5607], ["O", 0.808, 0.4268, 0.5927]]}, "definitions": "The barrier for holes is the channel's valence edge less the insulator's, and that for electrons is the insulator's conduction edge less the channel's. By our own rule, the glass's valence edge passes over one filled level for every 20 anions, which in oxides usually puts it 0.2 to 0.7 eV under the highest, and with nitrogen can put it further. Its conduction edge passes over up to as many empty levels that are spread over fewer than ten atoms.", "notes_on_the_results": {"caveats": ["The channel has next to no gap in this calculation, and any that the real one has would lower the barrier for electrons."]}, "run_times": ["r²SCAN and HSE06 on the channel's crystal in our DFT code (8 atoms): 296 s on 16 vCPUs (Intel Xeon).", "melt, quench and vibrations of the glass with PET-MAD, 6 runs (100 atoms): 806 to 864 s each on 4 vCPUs (Intel Xeon).", "r²SCAN relaxation of the glass in our DFT code, 6 runs (100 atoms): 93 to 363 s each on 16 vCPUs (AMD EPYC, Intel Xeon).", "levels of the glass in our DFT code, once with HSE06 and twice with dielectric-dependent PBE0, 6 runs (100 atoms): 216 to 385 s each on 16 vCPUs (AMD EPYC).", "melt and quench of the insulator on the channel with PET-MAD, 10 runs (265 atoms): 784 to 1,376 s each on 16 vCPUs (AMD EPYC, Intel Xeon).", "r²SCAN relaxation of the stack in our DFT code, 10 runs (265 atoms): 485 to 908 s each on 16 vCPUs (AMD EPYC, Intel Xeon)."]}